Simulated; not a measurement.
{"formula": "LaNiO3", "space_group": "Pm-3m", "property": "a calculation that gave no result", "of": {"calculation": "magnetocrystalline anisotropy", "settings": {"functional": "r2SCAN", "self-consistent": false}}, "method": {"name": "magnetocrystalline anisotropy, for the crystal as relaxed in r²SCAN+U (U = 2.4 eV on Ni)", "program": "dft"}, "notes": ["The remaining notes are on the crystal's structure and ground state.", "r²SCAN+U can choose the wrong magnetic order, or give one to a crystal that really has none."], "caution": "The crystal's structure or ground state is in some doubt; see the notes after the results.", "structure": {"cell": {"a": 3.83}, "sites": [["La", "1a", 0, 0, 0], ["Ni", "1b", 0.5, 0.5, 0.5], ["O", "3c", 0, 0.5, 0.5]], "relaxed_in": "r²SCAN+U (U = 2.4 eV on Ni)", "starting_structure": "a calculated one from the Open Quantum Materials Database"}, "ground_state": {"method": "r²SCAN+U", "program": "dft", "energy_above_hull_meV_per_atom": 21, "magnetic_order": "ferromagnetic"}, "notes_on_the_results": {"notes": ["No orbital moments are given, since the spins' response to spin–orbit coupling could not be solved. By its cubic symmetry the crystal has no anisotropy of second order.", "The remaining notes are on the crystal's structure and ground state.", "The crystal lies 21 meV per atom above another structure of this formula, a measured one (COD 1000308) in space group R-3c.", "The Ni ions lie on a symmetry axis and, by a rough count from the net moment, may have their d level partly filled, and no run started from a Jahn–Teller distortion that alternates from ion to ion. So r²SCAN+U could have missed a gap that needs such a distortion, or an order of the orbitals or charges.", "The crystal comes out as a metal with its U, which suits insulators: a U favours moments, and an order of charges or orbitals that would open a gap can be missed."]}, "run_times": {"this_calculation": ["r²SCAN single point with force-theorem magnetic anisotropy, stopped by an error (5 atoms, 686 k-points, spin-polarised): 10 s on 16 vCPUs (AMD EPYC)."]}}